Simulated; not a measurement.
{"film": "amorphous LaAlO₃", "guest": "Ge", "method": "Plane-wave PAW DFT in our DFT code, at Γ, in fixed periodic cells with one added atom of the guest. Many starts were proposed by a learned potential, and r²SCAN found every structure here, with a cutoff of 330 eV, coarse grids and a held total spin. Energies are single points at those structures, with a free spin and the program's search for lower electronic states, in r²SCAN, r²SCAN+rVV10 and PBEsol at 570 eV, and in HSE06 and DD-PBE0 at 510 eV. (The cutoffs are smooth, and the program's warnings quote their upper ends, 10% higher.) Another method may prefer another site, spin or path than r²SCAN's. DD-PBE0 is PBE0 with 1/ε∞ of exact exchange, here 0.29. A full shell with a wide gap was tested for a magnetic state only in r²SCAN. There is no spin–orbit coupling, and no thermal or zero-point term. A cell's highest filled and lowest empty Kohn–Sham levels are given where they lie at the guest, shifted for its images, which can put them outside the gap.", "cells": "The film is modelled by 6 periodic cells, with no surface, which were chosen from 8 for a low energy and a wide gap. First the learned potential PET-MAD-S 1.6 quenched them from the melt at a median rate of about 60 K/ps, with springs to keep hot anions from pairing. r²SCAN, in an earlier build of our DFT code, then aged each by keeping whichever of over 100 local disturbances lowered it, and r²SCAN+rVV10 relaxed it to zero stress. This record uses 2 of them.", "check_against_measurements": "We found no measured energy of solution or charge level to check these against. Ten ions' bonds in silica, two silicate glasses and As₂Se₃ were a mean of 3.7% from those in X-ray absorption, and mostly too long, which missed our mark of 3%. The measured ions have compensating charges nearby, which these lack, and six are in a glass of another composition.", "known_errors": "Cells scatter by a median 0.14 eV, and in 10 trials another seed's first search moved the stablest energy by a mean of 0.15 eV (each about 6% of a typical one), and at worst by 0.65 eV. In cells four times as large, 9 energies at charge +1 moved by a mean of 0.02 eV (about 1%), 16 at +2 by 0.10 eV (2%), and 10 at higher charges by 0.25 eV (5%), and at worst by 0.53 eV. About a tenth of charged sites have a potential that is centred away from the guest, and can be further off. VASP's r²SCAN, at the same structures, differed from 21 energies of solution by a mean of 0.04 eV (1.5%). A search twice as hard found a site over 0.1 eV lower for 16 of 81 charges, and ended that much higher for 3. Real films have rarer and deeper sites, and other defects, than a few small cells do, and their density may differ.", "film_alone": {"atoms_in_a_cell": {"Al": 21, "La": 21, "O": 63}, "density_g_per_cm3": 4.99, "r²SCAN_permittivity_at_Γ_as_a_median_of_three_cells": {"static": 16.14, "optical": 3.48}, "gap_at_Γ_eV": {"r²SCAN": 4.15, "r²SCAN+rVV10": 4.06, "PBEsol": 3.61, "HSE06": 5.2, "DD-PBE0": 6.3}}, "definitions": "An energy of solution is that of moving one atom from its own crystal (diamond-type Ge, relaxed in each semilocal method on a dense mesh), or from the vacuum, to the lowest site found in a cell. Any electrons go to or from the middle of that method's gap. A real contact sets another Fermi level, and each eV higher adds the charge × 1 eV, so a negative energy needn't mean that the metal dissolves. A charge is the whole cell's, and needn't be the guest's oxidation state. Its images are corrected by Kumagai and Oba's scheme. Charges from 0 to +4 were tried. A learned potential relaxed over 100 starts in a cell, in its voids and its bonds, and at each charge r²SCAN relaxed the lowest few and some others. In cell 1 r²SCAN also started from low sites found there for Ga, W, Al and Sn. In cell 2 r²SCAN also started from low sites found there for Cu, Co and Mg. The guest replaces no atom, so a slow reaction with the film could end lower. A charge has values only if r²SCAN leaves no loose electron, hole or spin in the film in at least half of the cells, though the film's own bonds may take up or give a pair of electrons. A level under 0 or over the gap lies in a band. Two of the film's atoms count as bonded up to 0.33 Å over their covalent radii's sum, unless both are Si, Ge, B or P and they share two or more N, O or C neighbours. A bond is listed as broken or made only if their distance also changes by over 0.5 Å, and a metal's contacts with metals, Si or Ge aren't listed.", "stablest_charge_at_mid-gap": {"r²SCAN": "+2", "r²SCAN+rVV10": "+2", "PBEsol": "+2", "HSE06": "+2", "DD-PBE0": "+2"}, "its_mean_energy_of_solution_eV": {"from_its_crystal": {"r²SCAN": 0.51, "r²SCAN+rVV10": 0.22, "PBEsol": 0.4}, "from_the_free_atom": {"r²SCAN": -3.36, "r²SCAN+rVV10": -3.84, "PBEsol": -3.75, "HSE06": -3.34, "DD-PBE0": -3.53}}, "references'_moments_μB": {"the_free_atom": 2.0}, "mean_charge_levels_over_the_valence_edge_eV": {"r²SCAN": {"+4/+2": 1.65, "+2/0": 3.06}, "r²SCAN+rVV10": {"+4/+2": 1.61, "+2/0": 3.04}, "PBEsol": {"+4/+2": 1.44, "+2/0": 2.68}, "HSE06": {"+4/+2": 2.51, "+2/0": 3.71}, "DD-PBE0": {"+4/+2": 3.14, "+2/0": 4.32}}, "methods_agree_on": {"the_stablest_charge": true, "the_sign_from_its_crystal": true, "the_sign_from_the_free_atom": true}, "by_charge": {"0": {"mean_from_its_crystal_eV": {"r²SCAN": 2.47, "r²SCAN+rVV10": 2.24, "PBEsol": 2.14}, "mean_from_the_free_atom_eV": {"r²SCAN": -1.41, "r²SCAN+rVV10": -1.82, "PBEsol": -2.01, "HSE06": -1.13, "DD-PBE0": -1.18}, "r²SCAN_lowest_sites": {"cell 1": {"from_its_crystal_eV": 2.89, "film's_bonds_changed": {"broken": {"Al–O": 2, "La–O": 7}, "made": {"Al–O": 1, "La–O": 14}}, "neighbours_Å": "O 2.00, O 2.03, La 3.25, La 3.33", "guest's_Bader_charge_e": 0.2, "cell's_moment_μB": 0, "highest_filled_level": {"over_the_film's_valence_edge_eV": 2.9, "share_on_the_guest": 0.49}, "atoms_within_3.6_Å_of_the_guest_xyz": "O 0.54 1.25 1.47; O -1.75 1.03 -0.15; O 0.62 -1.74 2.49; Al -2.58 0.58 -1.64; La -0.67 0.26 3.16; O -2.45 -0.80 1.97; La -1.07 -2.80 1.26; O -1.96 -0.81 -2.48; La 1.96 1.47 -2.25; La -0.75 3.16 0.78; O 0.18 3.04 -1.50"}, "cell 2": {"from_its_crystal_eV": 2.05, "film's_bonds_changed": {"broken": {"La–O": 5}, "made": {"La–O": 5}}, "neighbours_Å": "O 1.93, O 1.95, Al 2.69, La 3.29", "guest's_Bader_charge_e": 0.14, "cell's_moment_μB": 0, "highest_filled_level": {"over_the_film's_valence_edge_eV": 2.47, "share_on_the_guest": 0.46}, "atoms_within_3.6_Å_of_the_guest_xyz": "O 1.68 -0.77 -0.57; O -1.12 -0.71 -1.42; Al -1.75 0.62 1.94; O -2.64 0.83 0.44; O -0.49 1.86 2.17; Al 2.59 -1.63 0.67; La -2.27 1.49 -1.76; La 2.04 0.83 -2.38; Al -0.50 -1.45 -2.89; La 0.41 3.22 0.49; O 1.53 -2.23 1.93; La -2.80 -1.90 0.14"}}}, "+1": {"mean_from_its_crystal_eV": {"r²SCAN": 1.56, "r²SCAN+rVV10": 1.29, "PBEsol": 1.4}, "mean_from_the_free_atom_eV": {"r²SCAN": -2.32, "r²SCAN+rVV10": -2.77, "PBEsol": -2.75, "HSE06": -2.14, "DD-PBE0": -2.28}, "r²SCAN_lowest_sites": {"cell 1": {"from_its_crystal_eV": 1.79, "charge_correction_in_that_eV": 0.1, "film's_bonds_changed": {"broken": {"Al–O": 2, "La–O": 7}, "made": {"Al–O": 1, "La–O": 14}}, "neighbours_Å": "O 1.90, O 1.92, La 3.38, La 3.52", "guest's_Bader_charge_e": 0.69, "cell's_moment_μB": 1.0, "guest's_Hirshfeld_moment_μB": 0.48, "highest_filled_level": {"over_the_film's_valence_edge_eV": 2.11, "share_on_the_guest": 0.51}, "lowest_empty_level": {"over_the_film's_valence_edge_eV": 3.47, "share_on_the_guest": 0.45}, "atoms_within_3.6_Å_of_the_guest_xyz": "O 0.49 1.12 1.46; O -1.69 0.91 -0.16; O 0.60 -1.75 2.44; Al -2.57 0.48 -1.64; O -2.35 -0.94 1.94; O 0.21 2.85 -1.46; O -1.93 -0.91 -2.46; La -0.74 3.12 0.83; La -0.69 0.16 3.25; La 2.03 1.38 -2.31; La -1.03 -3.08 1.35"}, "cell 2": {"from_its_crystal_eV": 1.33, "charge_correction_in_that_eV": 0.1, "film's_bonds_changed": {"broken": {"Al–O": 2, "La–O": 10}, "made": {"Al–O": 3, "La–O": 12}}, "neighbours_Å": "O 1.84, O 1.90, La 3.81", "guest's_Bader_charge_e": 0.75, "cell's_moment_μB": 1.0, "guest's_Hirshfeld_moment_μB": 0.4, "highest_filled_level": {"over_the_film's_valence_edge_eV": 2.02, "share_on_the_guest": 0.43}, "atoms_within_3.6_Å_of_the_guest_xyz": "O -1.62 0.74 0.47; O -0.17 0.22 -1.88; O -1.80 -2.13 0.43; Al 0.79 -1.17 -2.48; La -0.54 2.60 1.65; La 1.17 2.51 -1.80; O 2.01 1.64 2.08; Al -0.62 -3.01 1.34; O 0.13 -2.69 -2.01; O -0.94 0.48 3.25; O 0.96 -2.64 2.07; O 2.51 -0.76 -2.37"}}}, "+2": {"mean_from_its_crystal_eV": {"r²SCAN": 0.51, "r²SCAN+rVV10": 0.22, "PBEsol": 0.4}, "mean_from_the_free_atom_eV": {"r²SCAN": -3.36, "r²SCAN+rVV10": -3.84, "PBEsol": -3.75, "HSE06": -3.34, "DD-PBE0": -3.53}, "r²SCAN_lowest_sites": {"cell 1": {"from_its_crystal_eV": 0.71, "charge_correction_in_that_eV": 0.3, "film's_bonds_changed": {"broken": {"Al–O": 2, "La–O": 21}, "made": {"Al–O": 1, "La–O": 19}}, "neighbours_Å": "O 1.86, O 1.89, O 1.95, La 3.35", "guest's_Bader_charge_e": 1.28, "cell's_moment_μB": 0, "highest_filled_level": {"over_the_film's_valence_edge_eV": 0.13, "share_on_the_guest": 0.4}, "atoms_within_3.6_Å_of_the_guest_xyz": "O -0.12 -1.02 1.56; O -0.91 -1.27 -1.07; O -1.06 1.39 0.87; Al 1.54 -1.39 2.00; O -1.27 1.32 -2.39; O 2.32 0.21 1.95; O 2.26 -2.14 0.61; La 0.97 2.58 1.80; La 3.32 -0.24 -0.43; Al -1.67 -2.83 -0.70; O 0.64 3.09 -1.44; La -2.42 -0.99 2.28; La 0.50 -1.14 -3.29; O 1.78 1.34 -2.80; O -3.57 -0.39 -0.15; Al 0.19 2.15 -2.88"}, "cell 2": {"from_its_crystal_eV": 0.32, "charge_correction_in_that_eV": 0.36, "film's_bonds_changed": {"broken": {"Al–O": 2, "La–O": 11}, "made": {"Al–O": 3, "La–O": 11}}, "neighbours_Å": "O 1.84, O 1.90, O 1.91", "guest's_Bader_charge_e": 1.26, "cell's_moment_μB": 0, "highest_filled_level": {"over_the_film's_valence_edge_eV": 0.04, "share_on_the_guest": 0.43}, "atoms_within_3.6_Å_of_the_guest_xyz": "O -1.41 1.10 0.42; O -0.03 0.38 -1.86; O -1.11 -1.52 0.28; Al 1.03 -0.90 -2.56; Al -0.28 -2.70 1.30; O 0.41 -2.44 -2.11; La -0.32 2.93 1.58; O -0.71 0.78 3.18; O 1.26 -2.35 2.06; La -2.77 -0.37 1.97; O 2.20 1.95 1.93"}}}, "+3": {"mean_from_its_crystal_eV": {"r²SCAN": 1.56, "r²SCAN+rVV10": 1.26, "PBEsol": 1.27}, "mean_from_the_free_atom_eV": {"r²SCAN": -2.32, "r²SCAN+rVV10": -2.8, "PBEsol": -2.88, "HSE06": -2.65, "DD-PBE0": -2.9}, "r²SCAN_lowest_sites": {"cell 1": {"from_its_crystal_eV": 1.69, "charge_correction_in_that_eV": 0.66, "film's_bonds_changed": {"broken": {"Al–O": 1, "La–O": 7}, "made": {"La–O": 12}}, "neighbours_Å": "O 1.84, O 1.91, O 1.93, O 2.01", "guest's_Bader_charge_e": 1.83, "cell's_moment_μB": 1.0, "guest's_Hirshfeld_moment_μB": 0.41, "highest_filled_level": {"over_the_film's_valence_edge_eV": 0.81, "share_on_the_guest": 0.39}, "lowest_empty_level": {"over_the_film's_valence_edge_eV": 2.26, "share_on_the_guest": 0.38}, "atoms_within_3.6_Å_of_the_guest_xyz": "O 0.54 -0.81 1.56; O -1.90 -0.01 -0.14; O 0.08 -1.50 -1.22; O -0.19 1.80 0.86; O -0.30 1.27 -2.40; Al 2.25 -1.27 1.84; Al -0.76 -3.05 -0.94; La -1.51 2.81 -0.82; La -1.85 -0.51 -2.78; La -1.47 -1.75 2.59; La 2.01 2.53 1.40; Al -3.46 0.24 0.74"}, "cell 2": {"from_its_crystal_eV": 1.43, "charge_correction_in_that_eV": 0.87, "film's_bonds_changed": {"broken": {"La–O": 14}, "made": {"La–O": 9}}, "neighbours_Å": "O 1.78, O 1.83, O 1.88, O 2.14", "guest's_Bader_charge_e": 1.82, "cell's_moment_μB": 1.0, "guest's_Hirshfeld_moment_μB": 0.38, "highest_filled_level": {"over_the_film's_valence_edge_eV": 1.11, "share_on_the_guest": 0.36}, "lowest_empty_level": {"over_the_film's_valence_edge_eV": 2.48, "share_on_the_guest": 0.33}, "atoms_within_3.6_Å_of_the_guest_xyz": "O -0.57 -1.69 0.07; O -0.17 0.54 -1.74; O 1.86 0.29 -0.11; O -1.96 0.80 0.35; Al -1.55 1.25 2.01; Al 2.89 -0.78 0.83; O 1.86 -1.60 1.96; Al 0.00 -0.51 -3.15; O -0.23 2.39 2.14; La -2.96 -1.45 0.56; O -2.02 -0.30 2.79; La -2.31 1.92 -1.74; O 0.52 -2.12 -2.71; La 2.51 1.44 -2.12"}}}, "+4": {"mean_from_its_crystal_eV": {"r²SCAN": 1.37, "r²SCAN+rVV10": 1.06, "PBEsol": 1.13}, "mean_from_the_free_atom_eV": {"r²SCAN": -2.5, "r²SCAN+rVV10": -3.0, "PBEsol": -3.02, "HSE06": -3.16, "DD-PBE0": -3.5}, "r²SCAN_lowest_sites": {"cell 1": {"from_its_crystal_eV": 1.63, "charge_correction_in_that_eV": 1.16, "film's_bonds_changed": {"broken": {"La–O": 5}, "made": {"La–O": 7}}, "neighbours_Å": "O 1.74, O 1.76, O 1.77, O 1.78", "guest's_Bader_charge_e": 2.43, "cell's_moment_μB": 0, "atoms_within_3.6_Å_of_the_guest_xyz": "O 0.96 1.08 0.98; O -1.69 0.29 -0.41; O 0.22 -1.67 0.57; O 0.80 0.34 -1.56; La 1.49 -1.97 -1.74; O -0.97 -1.85 -2.25; Al 1.40 0.65 2.73; Al -2.89 1.64 -0.35; La 1.87 2.64 -0.95; O 0.30 -0.57 3.38; La -1.13 0.73 -3.22; La -1.34 -2.03 2.57"}, "cell 2": {"from_its_crystal_eV": 1.11, "charge_correction_in_that_eV": 1.6, "film's_bonds_changed": {"broken": {"La–O": 15}, "made": {"La–O": 10}}, "neighbours_Å": "O 1.72, O 1.76, O 1.77, O 1.80", "guest's_Bader_charge_e": 2.45, "cell's_moment_μB": 0, "atoms_within_3.6_Å_of_the_guest_xyz": "O -0.50 -1.62 0.30; O -0.07 0.66 -1.63; O 1.64 0.54 0.39; O -1.43 0.87 0.64; Al -1.40 1.38 2.34; Al 0.10 -0.38 -3.04; Al 2.79 -0.60 1.16; O 0.56 -1.97 -2.48; O 1.81 -1.47 2.29; La -2.94 -1.38 0.90; La -2.27 2.06 -1.48; O -0.06 2.46 2.52; La 2.65 1.57 -1.80"}}}}, "run_times": ["the guest's starting places, by geometry alone, 2 runs: 4 to 11 s each on 4 vCPUs (AMD EPYC 9755).", "relaxations with a learned potential, and not DFT, 20 runs (106 atoms): 8 to 33 s each on one shared H100.", "relaxations at each charge, in r²SCAN at the searches' cutoff, in our DFT code, 2 runs (106 atoms): 128 to 130 s each on one H100.", "relaxations at each charge, in r²SCAN at the searches' cutoff, in our DFT code, 12 runs (106 atoms): 319 to 2,000 s each on 4 vCPUs (AMD EPYC 9755).", "relaxations of the film with the guest taken out, in r²SCAN at the searches' cutoff, in our DFT code, 10 runs (105 atoms): 143 to 815 s each on 4 vCPUs (AMD EPYC 9755).", "single points in r²SCAN, with the search for lower states, in our DFT code, 10 runs (105 atoms): 64 to 351 s each on 8 vCPUs (AMD EPYC 9755).", "single points in r²SCAN, then r²SCAN+rVV10, then PBEsol, with the search for lower states, in our DFT code, 12 runs (105 to 106 atoms): 85 to 461 s each on 8 vCPUs (AMD EPYC, AMD EPYC 9755, Intel Xeon).", "single points in HSE06, then DD-PBE0, with the search for lower states, in our DFT code, 2 runs (105 atoms): 16 to 19 s each on one H200.", "single points in HSE06, then DD-PBE0, with the search for lower states, in our DFT code, 10 runs (106 atoms): 16 to 63 s each on one H100.", "the free atom in r²SCAN, in our DFT code (1 atoms): 193 s on 8 vCPUs (AMD EPYC).", "the free atom in r²SCAN+rVV10, in our DFT code (1 atoms): 156 s on 8 vCPUs (AMD EPYC).", "the free atom in PBEsol, in our DFT code (1 atoms): 48 s on 8 vCPUs (AMD EPYC).", "the free atom in HSE06, in our DFT code (1 atoms): 116 s on 8 vCPUs (AMD EPYC).", "the free atom in DD-PBE0, in our DFT code (1 atoms): 151 s on 8 vCPUs (AMD EPYC 9755).", "the guest's own crystal, relaxed in r²SCAN, in our DFT code (2 atoms): 9 s on 8 vCPUs (AMD EPYC).", "the guest's own crystal, relaxed in r²SCAN+rVV10, in our DFT code (2 atoms): 16 s on 8 vCPUs (AMD EPYC).", "the guest's own crystal, relaxed in PBEsol, in our DFT code (2 atoms): 8 s on 8 vCPUs (AMD EPYC)."]}